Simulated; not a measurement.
{"formula": "FePd3", "space_group": "Pm-3m", "property": "relaxed structure and ground state", "method": {"name": "revPBE", "program": "dft", "in_general": "The crystal is relaxed with density functional theory in a plane-wave PAW code, using revPBE, a GGA functional, with spin. DFT starts from a learned potential's guess (PET-MAD or PET-OMat) where that lies near the starting structure, and from the starting structure too where the guess goes far. A few collinear magnetic orders are tried wherever a moment survives, and the relaxation keeps the starting symmetry unless such an order lowers it. All this is at 0 K, for perfectly ordered crystals, without zero-point energy, spin–orbit coupling, a Hubbard U or long-range dispersion forces."}, "values": {"volume_Å3_per_atom": 15.01, "density_g_per_cm3": 10.37, "formation_energy_eV_per_atom": -0.117, "band_gap_eV": 0.0, "magnetic_order": "ferromagnetic", "net_spin_moment_μB_per_formula_unit": 4.33, "largest_atomic_spin_moment_μB": 3.39}, "structure": {"cell": {"a": 3.916}, "sites": [["Fe", "1a", 0, 0, 0], ["Pd", "3c", 0, 0.5, 0.5]], "relaxed_in": "revPBE", "starting_structure": "a calculated one from the Materials Project", "before_relaxation": {"space_group": "Pm-3m", "cell": {"a": 3.865}, "sites": [["Fe", "1a", 0, 0, 0], ["Pd", "3c", 0, 0.5, 0.5]]}}, "notes_on_the_results": {"notes": ["Relaxed FePd₃: space group Pm-3m, 4 atoms in the primitive cell, 15.01 Å³ per atom, 10.37 g/cm³", "Neighbours: Fe has 12 Pd at 2.77 Å [cuboctahedron]. Pd has 4 Fe at 2.77 Å and 8 Pd at 2.77 Å [cuboctahedron]. The shortest Fe–Fe distance is 3.92 Å.", "Formation energy: −0.117 eV per atom, from ferromagnetic bcc Fe (space group Im-3m) and fcc Pd (space group Fm-3m, ferromagnetic in revPBE, unlike the real metal).", "Magnetism: ferromagnetic, with a net moment of 4.33 μB per formula unit (μ₀M = 0.841 T). The moments within atomic spheres, whose radii are about 0.4 of each atom's shortest bond and so grow with it, are Fe 3.39, Pd 0.35 μB.", "This is the lowest state found from seven collinear starts. On the structure relaxed from parallel spins, rougher runs with fewer k-points give the states these energies in meV per Fe, by the share of Fe–Fe pairs that are opposed: parallel, 0; 1/3 at 3.92 Å, +53; 2/3 at 3.92 Å, +64; 1/6 at 3.92 Å, +64; all at 3.92 Å, +143. With each relaxed and with the full k-points, the best other state lies 56 meV per Fe higher. The list leaves out the state without moments, which lies at +1574.", "Band gap (revPBE): none, so it is a metal. The density of states at the Fermi level, averaged over about 0.1 eV, is 0.64 per eV per atom. Its spin polarisation is 49%, in favour of the minority spin."]}, "run_times": {"this_calculation": ["revPBE single point, 11 runs: from 3 s (4 atoms, 9×9×9 k-mesh, light settings) to 37 s (16 atoms, 256 k-points, spin-polarised, light settings) on 4 vCPUs, summing to 99 s.", "revPBE relaxation, 2 runs (4 atoms, spin-polarised, 5 steps): 10 s (686 k-points) and 13 s (3,456 k-points) on 4 vCPUs.", "revPBE relaxation (8 atoms, 810 k-points, spin-polarised, 5 steps): 8 s on 16 vCPUs (AMD EPYC).", "revPBE single point (4 atoms, 9×9×9 k-mesh, spin-polarised, light settings): 3 s on 4 vCPUs (AMD EPYC).", "revPBE single point with band energies (4 atoms, 3,456 k-points, bands at 140 k-points, spin-polarised): 10 s on 4 vCPUs (AMD EPYC).", "Together these used 11 vCPU-minutes."]}}